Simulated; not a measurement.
{"formula": "CrO2F2", "space_group": "P2_1/c", "property": "orbital make-up of the electronic states", "method": {"name": "r²SCAN+rVV10, with Löwdin's projections of the states", "program": "our DFT code", "known_error": "In our tests on 61 crystals, our DFT code and VASP agreed within 0.05 eV on a centre and 1 point on a share nine times in ten, but another choice of orbitals often changes a share by 10 to 60% of itself, and typically moves a centre by 0.1 eV, or by 0.3 for an early metal's d and 0.7 for a metal's p."}, "notes": ["Our DFT code projects the states on free atoms' orbitals, made orthogonal by Löwdin's method, and our own script averages over energy, so counts and shares are approximate.", "A shell's centre is the mean energy of the middle 80% of its filled states, over all its element's atoms, and its marks are the means around their 10% and 90% points. Its count includes its share of the bonds, so a formally empty shell has one too.", "What a shell has below the lowest energy that is counted, as in the 2s bands of N, O and F, is left out, so its count can be short.", "Energies are from the valence-band top, and states are counted down to −12 eV. A shell may have gaps between its marks, so its centre is a mean and needn't be a level. Weight in a distant band can pull a mark far out, and the centre too.", "The shares of the highest filled and the lowest empty state are means over any states that are degenerate with them. Those within 0.3 eV can differ, since a flatter band nearby can outweigh that state.", "The rest of the states lies in shells that aren't named, such as most elements' outer s, or in no orbital, as between the atoms. Most metals' empty p shells aren't projected on, so their neighbours' counts and shares take in part of that weight.", "The remaining notes are on the crystal's structure and ground state.", "In a chromate or an alkali metal's vanadate, the gap in r²SCAN+rVV10 can be too wide, as four were by 15 to 23% in our tests."], "caution": "The crystal's structure or ground state is in some doubt; see the notes after the results.", "values": {"filled_shells": {"Cr 3d": {"electrons_per_atom": 3.8, "centre_eV": -3.6, "lower_mark_eV": -5.0, "upper_mark_eV": -1.8}, "O 2p": {"electrons_per_atom": 4.3, "centre_eV": -1.96, "lower_mark_eV": -3.9, "upper_mark_eV": -0.1}, "F 2p": {"electrons_per_atom": 5.5, "centre_eV": -3.02, "lower_mark_eV": -5.0, "upper_mark_eV": -1.2}}, "shares_within_0.3_eV_of_the_valence_band_top_percent": {"O 2p": 92, "F 2p": 6, "Cr 3d": 1, "the rest": 1}, "shares_within_0.3_eV_of_the_conduction_band_bottom_percent": {"Cr 3d": 58, "O 2p": 29, "F 2p": 9, "the rest": 4}, "shares_of_the_highest_filled_state_percent": {"O 2p": 93, "F 2p": 6, "Cr 3d": 1, "the rest": 1}, "shares_of_the_lowest_empty_state_percent": {"Cr 3d": 60, "O 2p": 28, "F 2p": 7, "the rest": 4}}, "structure": {"cell": {"a": 5.717, "b": 4.853, "c": 8.823, "beta": 93.06}, "sites": [["Cr", "4e", 0.1924, 0.0574, 0.3749], ["O", "4e", 0.3049, 0.1755, 0.9409], ["O", "4e", 0.3969, 0.6126, 0.8133], ["F", "4e", 0.0456, 0.1759, 0.2056], ["F", "4e", 0.1527, 0.6398, 0.0474]], "relaxed_in": "r²SCAN+rVV10", "starting_structure": "a measured one from the Crystallography Open Database"}, "ground_state": {"method": "r²SCAN+rVV10", "program": "our DFT code", "energy_above_hull_meV_per_atom": 115, "magnetic_order": "none"}, "notes_on_the_results": {"notes": ["The remaining notes are on the crystal's structure and ground state.", "Started from a learned potential's guess instead, DFT relaxes the crystal into another form, with space group P2_1/c and 13.88 Å³ per atom, which is 10 meV per atom lower, and which the energy above the hull doesn't count."]}, "run_times": {"this_property": ["Our DFT code, r²SCAN+rVV10 single point with density of states (20 atoms, 75 k-points, 840-point k-mesh for the density of states): 44 s on 16 vCPUs (Intel Xeon)."]}}